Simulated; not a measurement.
{"formula": "CeAgAs2", "space_group": "P4/nmm", "property": "orbital make-up of the electronic states", "method": {"name": "r²SCAN, with Löwdin's projections of the states", "program": "our DFT code", "known_error": "In our tests on 61 crystals, our DFT code and VASP agreed within 0.05 eV on a centre and 1 point on a share nine times in ten, but another choice of orbitals often changes a share by 10 to 60% of itself, and typically moves a centre by 0.1 eV, or by 0.3 for an early metal's d and 0.7 for a metal's p."}, "notes": ["Our DFT code projects the states on free atoms' orbitals, made orthogonal by Löwdin's method, and our own script averages over energy, so counts and shares are approximate.", "A shell's centre is the mean energy of the middle 80% of its filled states, over all its element's atoms, and its marks are the means around their 10% and 90% points. Its count includes its share of the bonds, so a formally empty shell has one too.", "Energies are from the Fermi level, and states are counted down to −12 eV, or −17 for Ce 5d, As 4s and As 4p. A shell may have gaps between its marks, so its centre is a mean and needn't be a level. Weight in a distant band can pull a mark far out, and the centre too.", "Densities of states are of both spins, and are converged to about 5%, except beside narrow peaks and in dips. Those at the Fermi level are averaged over about 0.1 eV, so beside a steep edge they take in its tail.", "The rest of the states lies in shells that aren't named, such as most elements' outer s, or in no orbital, as between the atoms. Most metals' empty p shells aren't projected on, so their neighbours' counts and shares take in part of that weight.", "The d shell of Ce is wide enough to take in part of the neighbours' states, so its weight in the filled states and at the Fermi level can be too high.", "These states are calculated without spin–orbit coupling, which would split Ce 4f.", "The remaining notes are on the crystal's structure and ground state.", "A measured crystal that otherwise matches it is reported with a distortion to a lower symmetry, which the calculated one lacks.", "A real form can lie above another if it is made at high pressure or temperature. DFT can also misrank two forms, as r²SCAN puts rutile above anatase, and hcp Co above bcc.", "r²SCAN leaves the 4f electron of trivalent Ce at the Fermi level, which can make an insulator a metal. A partly filled 4f shell has several states in r²SCAN, and a calculation can end in one that is up to 0.1 eV per atom above the lowest.", "r²SCAN can give a metal moments that are too large, or that the real one lacks, and can choose the wrong order."], "caution": "The crystal's structure or ground state is in some doubt; see the notes after the results.", "values": {"filled_shells": {"Ce 5d": {"electrons_per_atom": 2.2, "centre_eV": null, "lower_mark_eV": null, "upper_mark_eV": -1.0}, "Ce 4f": {"electrons_per_atom": 1.1, "centre_eV": -0.42, "lower_mark_eV": -2.0, "upper_mark_eV": 0.0}, "Ag 4d": {"electrons_per_atom": 9.8, "centre_eV": -4.85, "lower_mark_eV": -5.8, "upper_mark_eV": -3.2}, "As 4s": {"electrons_per_atom": 1.6, "centre_eV": -10.62, "lower_mark_eV": -11.8, "upper_mark_eV": -6.6}, "As 4p": {"electrons_per_atom": 3.6, "centre_eV": -2.62, "lower_mark_eV": -5.3, "upper_mark_eV": -0.9}}, "states_at_the_fermi_level_per_eV_per_atom": 0.87, "mean_states_per_eV_per_atom_in_ranges_from_the_fermi_level": {"−1.5 to 0 eV": 0.64, "−0.3 to 0 eV": 0.64, "0 to 0.3 eV": 0.37, "0 to 1.5 eV": 1.5}, "shares_at_the_fermi_level_percent": {"Ce 4f": 84, "As 4p": 10, "Ce 5d": 4, "As 4s": 1, "Ag 4d": 1, "the rest": 1}, "states_at_the_fermi_level_per_eV_per_atom_of_its_element": {"Ce 5d": 0.12, "Ce 4f": 2.92, "Ag 4d": 0.02, "As 4s": 0.015, "As 4p": 0.17}}, "structure": {"origin_choice": 2, "cell": {"a": 4.055, "c": 10.549}, "sites": [["Ce", "2c", 0.25, 0.25, 0.2748], ["Ag", "2a", 0.75, 0.25, 0], ["As", "2b", 0.75, 0.25, 0.5], ["As", "2c", 0.25, 0.25, 0.8211]], "relaxed_in": "r²SCAN", "starting_structure": "a calculated one from the Materials Project"}, "ground_state": {"method": "r²SCAN", "program": "our DFT code", "energy_above_hull_meV_per_atom": 6, "magnetic_order": "antiferromagnetic", "kind_of_order_is_decided_in_this_method": false}, "notes_on_the_results": {"notes": ["Part of Ce 5d lies far down, among the s bands, which pull its lower mark down to −9.7 eV, and can pull its centre too, which comes out at −3.06 eV, so neither is given as a value.", "Within 1.5 eV of the Fermi level the density of states, per eV and atom and averaged over about 0.1 eV, is highest (5.51) at the upper end of that range. Within 1.5 eV of the Fermi level it is lowest (0.21) at +0.30 eV.", "The remaining notes are on the crystal's structure and ground state.", "The crystal lies 6 meV per atom above another structure of this formula, one from the Materials Project in space group Pmma.", "The magnetic order is undecided, since the states that were compared may fill their orbitals differently."]}, "run_times": {"this_property": ["Our DFT code, r²SCAN single point with density of states (16 atoms, 144 k-points, 1,008-point k-mesh for the density of states, spin-polarised): 4.0 min on 16 vCPUs (AMD EPYC)."]}}